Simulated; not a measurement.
{"formula": "LaCu2InSn", "space_group": "P4/nmm", "property": "phonon-limited electrical resistivity", "method": {"name": "An attempt at harmonic phonons and their coupling to the electrons by linear response in r²SCAN, without spin–orbit coupling", "program": "dft", "known_error": "In our tests, several metals that have been made had an imaginary phonon in PBEsol, and of the 48 that didn't, three had one in r²SCAN."}, "structure": {"origin_choice": 2, "cell": {"a": 4.46, "c": 10.744}, "sites": [["La", "2c", 0.25, 0.25, 0.2374], ["Cu", "2a", 0.75, 0.25, 0], ["Cu", "2c", 0.25, 0.25, 0.6363], ["In", "2b", 0.75, 0.25, 0.5], ["Sn", "2c", 0.25, 0.25, 0.8731]], "relaxed_in": "r²SCAN", "starting_structure": "a calculated one from the Open Quantum Materials Database"}, "values": {"resistivity_300K_microohm_cm": null}, "ground_state": {"method": "r²SCAN", "program": "dft", "energy_above_hull_meV_per_atom": 0, "magnetic_order": "none"}, "notes_on_the_results": {"notes": ["No value is given. Its phonons are real at the calculated wavevectors but come out imaginary between them, as they do in a crystal that is nearly unstable, or on a mesh that is too coarse. One such is 1.5i meV, which may be a real instability or the interpolation's fault. There were 2 runs, in which the phonons' mesh, the k-points and the Fermi surface's mesh stood for supercells of the following widths. At 13, 38 and 101 Å, some phonons came out imaginary between the calculated wavevectors. At 17, 33 and 99 Å, the same happened. No larger mesh was tried, by our limits on a calculation's memory and time."]}, "run_times": {"this_property": ["r²SCAN single point, 2 runs (10 atoms): 9 s (75 k-points) and 13 s (384 k-points) on 4 vCPUs (Intel Xeon).", "r²SCAN relaxation (10 atoms, 196 k-points, 3 steps): 10 s on 16 vCPUs (Intel Xeon).", "r²SCAN DFPT electron–phonon coupling with its ground state, Boltzmann resistivity and Eliashberg equations, completed despite an imaginary phonon, 2 runs (10 atoms): 20 min (128 k-points, 16-point q-mesh, 3,456-point fine k- and q-mesh) and 30 min (216 k-points, 8-point q-mesh, 4,096-point fine k- and q-mesh) on 60 vCPUs (AMD EPYC).", "Together these used 50 vCPU-hours."]}}